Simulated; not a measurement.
{"formula": "MgVSiO5", "space_group": "P1", "property": "spontaneous polarisation and its reversal", "method": {"name": "r²SCAN+U (U = 1 eV on V), by the Berry phase along a path from a relaxed non-polar structure, at 0 K", "program": "The DFT code, with our own scripts for that structure, the path, the branch and the barrier", "known_error": "In our tests on 22 ferroelectric phases, the polarisation at 0 K was typically 28% from the one measured at finite temperature and usually too high, by half or more in all five with barriers under 5 meV per atom. At worst it was 6.6 times the measured one in SrBi₂Ta₂O₉ and 3.5 times in Sn₂P₂S₆, or 1.9 and 2.3 times other published values, which we took up only after seeing those misses. No measurement tests the barrier or the field."}, "notes": ["The polarisation is the change from the reference, a non-polar structure halfway to the reversed crystal, on the one branch that the Berry phase follows over 6 points of a path from there to the crystal, which are interpolated and not relaxed. It is the charge that this route carries, and one that moves other atoms, or turns whole molecules, can give another size or the opposite sign.", "The components add as vectors along the cell's oblique axes, and so aren't projections.", "The shifts of the crystal's sites run from the reference to the crystal, and are measured from the mean of the O atoms.", "The reference is the top of the path. Another route could be easier.", "References were sought only in the cell of the crystal's magnetic order. An antipolar order that needs a larger cell wasn't tried, and could lie far lower, even below the crystal.", "The remaining notes are on the crystal's structure and ground state.", "r²SCAN+U can choose the wrong magnetic order, or give one to a crystal that really has none.", "A U can give moments to a compound with one d electron that really has none, as it does the metal SrVO₃, and VO₂, whose ions really pair."], "caution": "Some of these results are doubtful; see the notes after them.", "structure": {"cell": {"a": 5.083, "b": 5.325, "c": 6.952, "alpha": 104.85, "beta": 101.59, "gamma": 107.94}, "sites": [["Mg", "1a", 0, 0, 0], ["Mg", "1a", 0.2895, 0.6078, 0.4971], ["V", "1a", 0.6307, 0.287, 0.2165], ["V", "1a", 0.6653, 0.2714, 0.7106], ["Si", "1a", 0.3446, 0.6012, 0.934], ["Si", "1a", 0.9569, 0.9516, 0.4463], ["O", "1a", 0.0712, 0.4888, 0.7217], ["O", "1a", 0.2538, 0.0436, 0.6333], ["O", "1a", 0.3334, 0.3871, 0.0665], ["O", "1a", 0.3471, 0.8992, 0.0738], ["O", "1a", 0.5449, 0.3568, 0.443], ["O", "1a", 0.63, 0.6429, 0.8505], ["O", "1a", 0.6799, 0.9262, 0.5355], ["O", "1a", 0.7517, 0.2213, 0.9415], ["O", "1a", 0.9424, 0.6478, 0.3051], ["O", "1a", 0.9531, 0.1491, 0.2986]], "relaxed_in": "r²SCAN+U (U = 1 eV on V)", "starting_structure": "a calculated one from the Materials Project"}, "values": {"spontaneous_polarisation_μC_per_cm2": 46.6, "switching_barrier_upper_bound_meV_per_atom": 6.3, "polar_well_depth_upper_bound_meV_per_atom": null, "ideal_switching_field_upper_bound_MV_per_cm": null, "its_components_along_the_axes_μC_per_cm2": {"a": -3.3, "b": 7.0, "c": 47.0}, "quanta_between_branches_μC_per_cm2": {"a": 49.4, "b": 51.8, "c": 67.6}, "shifts_along_the_polarisation_Å": {"Mg1": 0.58, "Mg2": 0.26, "V1": 0.23, "V2": 0.14, "Si1": 0.03, "Si2": 0.01, "O1": 0.04, "O2": -0.19, "O3": -0.04, "O4": 0.05, "O5": 0.02, "O6": 0.06, "O7": 0.0, "O8": 0.05, "O9": 0.0, "O10": 0.01}, "reference_band_gap_eV": 0.99, "reference_energy_above_the_crystal_meV_per_atom": null, "reference_structure": {"space_group": "P-1", "cell": {"a": 5.017, "b": 5.393, "c": 6.77, "alpha": 104.75, "beta": 99.57, "gamma": 109.37}, "sites": [["Mg", "2i", 0.37, 0.7149, 0.2327], ["V", "1a", 0, 0, 0], ["V", "1b", 0, 0, 0.5], ["Si", "2i", 0.2993, 0.6688, 0.7559], ["O", "2i", 0.0072, 0.6348, 0.842], ["O", "2i", 0.1049, 0.9397, 0.2475], ["O", "2i", 0.3019, 0.3731, 0.6205], ["O", "2i", 0.3055, 0.8717, 0.6106], ["O", "2i", 0.4259, 0.2203, 0.0313]]}}, "ground_state": {"method": "r²SCAN+U", "program": "dft", "energy_above_hull_meV_per_atom": 46, "magnetic_order": "antiferromagnetic", "kind_of_order_is_decided_in_this_method": false}, "notes_on_the_results": {"notes": ["Relaxed with its symmetry held, the reference came out 6.3 meV per atom above the crystal. It is given with its own axes, origin and order of sites.", "The ideal field, which is too unsure to be given as a value, came out as 5.4 MV/cm, from the path's steepest slope of the energy against the polarisation, with the whole crystal turning over at once. Real crystals switch at far lower fields, by moving the walls between domains, if they don't break down first.", "The path has a gap at every point that was calculated.", "With a U this crystal's electrons have several states, which weren't searched again in the reference. That could therefore lie lower, so its energy, the well's depth and the field aren't given as values. Where a reference slides back into the crystal, it is relaxed again from a symmetric filling of the orbitals, which can leave it tens of meV per atom too high.", "The remaining notes are on the crystal's structure and ground state.", "Learned potentials relaxed some other structures of this formula and put them higher, and DFT didn't calculate them, so one may still be lower.", "The magnetic order is undecided, since the lowest states are too close to rank with confidence.", "The gap depends on the order: in r²SCAN+U and on the same k-points, another state, with a net moment of 1.0 μB per formula unit, has a gap that is 0.08 eV narrower."]}, "run_times": {"this_property": ["r²SCAN+U relaxation, 2 runs (32 atoms, spin-polarised): 24 s (64 k-points, 2 steps) and 34 s (32 k-points, 9 steps) on 16 vCPUs (AMD EPYC).", "r²SCAN+U single point (32 atoms, 120 k-points, spin-polarised): 39 s on 16 vCPUs (AMD EPYC).", "r²SCAN+U single point with band energies, 3 runs (32 atoms, 120 k-points, spin-polarised): from 35 s (bands at 15 k-points) to 88 s (bands at 260 k-points) on 16 vCPUs (AMD EPYC), summing to 3.0 min.", "r²SCAN+U single point with Berry-phase polarisation, 6 runs (32 atoms, 60 k-points, spin-polarised): 19 to 43 s each on 16 vCPUs, summing to 2.8 min.", "Together these used 2.0 vCPU-hours."]}}